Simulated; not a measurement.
{"property": "hyperfine couplings of a paramagnetic defect, as ESR and ENDOR would see them", "host": "α-quartz SiO₂", "formula": "SiO2", "defect": "Zr on a site of Si next to an interstitial O", "symbol": "Zr_Si–O_i", "charge": 1, "spin_S": "1/2", "method": "Every coupling is calculated by DFT, and not measured, in the plane-wave PAW program VASP 6.6.1 (a patched build), with the tensors as in Szász, Hornos, Marsman and Gali (Phys. Rev. B 88, 075202). Each is under its method's name: the screened hybrid HSE06; DD-PBE0, an unscreened hybrid with a share of 1/ε∞ = 0.417 of exact exchange (with ε∞ from r²SCAN in our DFT code); the meta-GGA r²SCAN; or the GGA PBEsol. With less exact exchange a trapped carrier tends to spread further. The cell has 144 sites, on r²SCAN's lattice from our DFT code, with the Γ point alone, a cutoff of 400 eV and the PAW files O, Si_GW and Zr_sv_GW. The starting structure and the spin came from an earlier search over sites, shapes and spins, in r²SCAN and HSE06 in our DFT code. HSE06 relaxed it at that spin, aiming at forces under 0.05 eV/Å. Each method was then made self-consistent at that one structure and spin, from HSE06's orbitals. The contact term includes VASP's perturbative term for the core's polarisation at O, which VASP finds with a GGA's potential in every method. It leaves out the frozen core's polarisation at Si and Zr. The calculation is scalar-relativistic, with no spin–orbit coupling, and so has no g shift and no orbital term. It has no vibrations either. Nuclear spins, moments and abundances are from EasySpin's table, after Stone (IAEA INDC(NDS)-0658 and 0650).", "lab_check": "For nuclei other than transition-metal guests' own, the method passed its check against 73 measured couplings of 45 centres: HSE06's median error in a coupling's size was 7%, with 65 within 30%. DD-PBE0's was 7%, r²SCAN's 10% and PBEsol's 19%. HSE06's median error in 16 measured quadrupole couplings' sizes was 8%, and 58 of 71 centres had the point group of their source's model. Signs weren't checked, and many of the measured values were read from abstracts or from others' tables. Another 8 measured centres have no finished calculation.", "known_error": "In tests in HSE06 on a few centres, the largest coupling of the atom with the most spin changed by up to 7% in a cell twice as large (5 centres, in SiC, AlN, Si₃N₄ and HfO₂), by up to 3% with a higher cutoff and finer grids (9 centres), and by under 1% when relaxed further (10). In the first two of those tests, weaker couplings changed by up to 11% and 6%. All of those were at the Γ point. For five more centres in smaller cells of InGaZnO₄, In₂O₃ and ZnO, three of them at a mean-value point, the higher cutoff and finer grids changed none by over 4%. In narrower gaps the spin reaches further, and the errors are larger: for Se⁺ in Si, in PBEsol, 512 sites on a mesh changed the nearest Si's coupling by about 20%, and a weaker one by over a factor of two. Each PAW file was tested on a few small radicals or free ions, against all-electron X2C in PySCF in the same functional, with the coupling's operator by our own code. Each isotope below has VASP's error in a for the worst test with s-like spin, and for the worst with pure p or d spin, whose a comes from polarisation alone, where there was such a test. Those errors are percentages of the all-electron HSE06 value, and a positive one lies on the side away from zero. With p or d spin, much of r²SCAN's and PBEsol's difference from HSE06 in a is this error in the core's treatment, so b and the atoms' spins compare the functionals more fairly. The field gradients weren't tested in that way. Quadrupole couplings of B, Zn, Ga, Ge and In may be somewhat off. Searching 61 defects again, with three times the random moves, found a lower state at 7 of their 183 stable charges (4%).", "definitions": "Couplings are for H = S·A·I, with the state's whole spin S, and include the sign of the isotope's magnetic moment. The isotropic part a is the contact term. The axial part b is half of the dipolar principal value of largest size, so an axial tensor has a + 2b along its axis and a − b across it. At g = 2, 28.0 MHz splits a line by 1 mT. Vzz is the electric field gradient's principal value of largest size, and η is |Vxx − Vyy|/|Vzz|. In the methods other than HSE06, b and Vzz are from the principal values whose axes lie nearest to HSE06's. An atom's spin is the net spin, in electrons, of all the space that is nearer to it than to any other atom, so a vacancy's is shared among its neighbours. The parts by angular momentum are those within its PAW sphere, which misses much of a diffuse orbital and can take in some of a neighbour's. Places are in Å from the defect's middle. They and the axes are in the Cartesian frame of the primitive cell below. A small v is a vacancy.", "notes": ["A small a of Zr is rough, and wasn't used in finding the point group. The couplings were calculated with VASP's fine grid doubled. "], "structure_in_HSE06": {"in_words": "One Zr lies between the sites, with 6 O at 1.89 to 2.52 Å. One O lies 0.94 Å from a 2-fold site of O, with 1 O at 1.31 Å and 1 Zr at 2.32 Å. A 4-fold site of Si is empty, 1.34 Å from the Zr and 1.02 Å from the O. Those two atoms are 2.32 Å apart. A host's atom between the sites, with an empty site beside it, has sometimes just swung aside, with its bonds whole.", "atoms_as_element_x_y_z_spin": ["Zr -0.96 0.43 -0.62 0.00", "O 0.93 -0.43 0.43 0.64", "O 0.70 -0.75 1.69 0.32", "O -1.15 1.40 0.99 0.00", "O -1.28 -1.46 -0.56 0.02", "O 0.64 0.84 -1.61 0.00"]}, "spin_on_all_atoms_by_element": {"HSE06": {"O": 1.0, "Si": 0.01, "Zr": 0.0}, "DD-PBE0": {"O": 1.0, "Si": 0.0, "Zr": -0.01}, "r²SCAN": {"O": 1.0, "Si": 0.0, "Zr": -0.01}, "PBEsol": {"O": 1.0, "Si": 0.01, "Zr": 0.0}}, "isotopes": {"¹⁷O": {"I": "5/2", "γ/2π_MHz/T": -5.774, "Q_barn": -0.0256, "natural_abundance_percent": 0.038, "tests_on_radicals": {"with s-like spin": {"all_electron_a_in_HSE06_MHz": -275, "VASP's_error_percent": {"HSE06": 3, "r²SCAN": 15, "PBEsol": 6}}, "with pure p spin": {"all_electron_a_in_HSE06_MHz": -58.8, "VASP's_error_percent": {"HSE06": 5, "r²SCAN": 69, "PBEsol": 19}}, "VASP's_error_in_b_in_HSE06_percent": 2}}, "⁹¹Zr": {"I": "5/2", "γ/2π_MHz/T": -3.975, "Q_barn": -0.176, "natural_abundance_percent": 11.22, "tests_on_radicals": {"with pure d spin": {"all_electron_a_in_HSE06_MHz": 241, "VASP's_error_percent": {"HSE06": 16, "r²SCAN": 58}}, "with s-like spin": {"all_electron_a_in_HSE06_MHz": -255, "VASP's_error_percent": {"HSE06": -12, "r²SCAN": -9, "PBEsol": -10}}, "VASP's_error_in_b_in_HSE06_percent": 0}}, "²⁹Si": {"I": "1/2", "γ/2π_MHz/T": -8.465, "natural_abundance_percent": 4.6832, "tests_on_radicals": {"with s-like spin": {"all_electron_a_in_HSE06_MHz": -416, "VASP's_error_percent": {"HSE06": 1, "r²SCAN": -5, "PBEsol": 2}}, "with pure p spin": {"all_electron_a_in_HSE06_MHz": -145, "VASP's_error_percent": {"HSE06": 3, "r²SCAN": -15, "PBEsol": 8}}, "VASP's_error_in_b_in_HSE06_percent": -1}}}, "about_the_shells": "No symmetry was imposed on the runs. The approximate point group has those of the crystal's operations that keep the nearby atoms within 0.07 Å (0.2 Å in a flexible network, if its bonds match), and the main spins and their couplings within 15%, in HSE06 or on a mesh if one was run. Spins and tensors are averaged over it, since the supercell and its k-point often have less symmetry than the defect. Where they split like nuclei by more than that, the group found is too low. A shell is the nuclei of one element that lie about as far from the defect's middle and whose principal values match within about 5% of the largest, by symmetry or by chance. Its values are their mean, and its place, neighbours and axis are those of one of them. Only the defect's own atoms, those with the most spin and the most strongly coupled are given, and none that lies nearly as close to the defect's image in the next cell. The values are for one frozen structure, whose spin can be gathered on fewer atoms than ESR finds. A real centre that hops or tunnels between like distortions shows their average, and one on another of the host's sites may differ.", "approximate_point_group": "C1", "shells": [{"nucleus": "¹⁷O", "count": 1, "role": "the defect's own and the one with the most spin in HSE06", "place_Å": "0.93 -0.43 0.43", "neighbours": "1 O at 1.31 Å and 1 Zr at 2.32 Å", "spin_on_each_atom": {"HSE06": 0.644, "DD-PBE0": 0.681, "r²SCAN": 0.625, "PBEsol": 0.589}, "spin_in_its_sphere_in_HSE06": {"s": 0.01, "p": 0.536}, "isotropic_a_MHz": {"HSE06": -48.7, "DD-PBE0": -67.8, "r²SCAN": -80.6, "PBEsol": -21.2}, "core's_part_of_a_in_HSE06_MHz": 92.4, "axial_b_MHz": {"HSE06": -111, "DD-PBE0": -117, "r²SCAN": -108, "PBEsol": -98.8}, "principal_values_in_HSE06_MHz": [-270, 63.6, 60.4], "axis_of_b_in_HSE06": "0.58 0.76 0.29", "quadrupole_coupling_eQVzz/h_MHz": {"HSE06": 17.0, "DD-PBE0": 17.7, "r²SCAN": 16.7, "PBEsol": 15.6}, "η_in_HSE06": 0.67}, {"nucleus": "⁹¹Zr", "count": 1, "role": "the defect's own", "place_Å": "-0.96 0.43 -0.62", "from_the_nearest_atom_with_the_most_spin_Å": 2.32, "neighbours": "6 O at 1.89 to 2.52 Å", "spin_on_each_atom": {"HSE06": -0.004, "DD-PBE0": -0.005, "r²SCAN": -0.005, "PBEsol": -0.004}, "spin_in_its_sphere_in_HSE06": {"s": -0.001, "d": -0.004}, "isotropic_a_MHz": {"HSE06": 2.78, "DD-PBE0": 3.91, "r²SCAN": 3.46, "PBEsol": 2.23}, "axial_b_MHz": {"HSE06": -0.4, "DD-PBE0": -0.35, "r²SCAN": -0.35, "PBEsol": -0.36}, "principal_values_in_HSE06_MHz": [3.27, 3.09, 1.99], "axis_of_b_in_HSE06": "0.71 -0.49 0.51", "quadrupole_coupling_eQVzz/h_MHz": {"HSE06": -66.3, "DD-PBE0": -67.2, "r²SCAN": -64.7, "PBEsol": -65.3}, "η_in_HSE06": 0.33}, {"nucleus": "¹⁷O", "count": 1, "place_Å": "0.70 -0.75 1.69", "from_the_nearest_atom_with_the_most_spin_Å": 1.31, "neighbours": "1 O at 1.31 Å and 1 Si at 1.71 Å", "spin_on_each_atom": {"HSE06": 0.321, "DD-PBE0": 0.296, "r²SCAN": 0.328, "PBEsol": 0.34}, "spin_in_its_sphere_in_HSE06": {"s": 0.006, "p": 0.263}, "isotropic_a_MHz": {"HSE06": -34.6, "DD-PBE0": -44.7, "r²SCAN": -49.6, "PBEsol": -17.1}, "core's_part_of_a_in_HSE06_MHz": 47.4, "axial_b_MHz": {"HSE06": -59.8, "DD-PBE0": -57.4, "r²SCAN": -60.3, "PBEsol": -59.6}, "principal_values_in_HSE06_MHz": [-154, 27.1, 23.2], "axis_of_b_in_HSE06": "0.65 0.69 0.30", "quadrupole_coupling_eQVzz/h_MHz": {"HSE06": -13.1, "DD-PBE0": -13.7, "r²SCAN": -13.0, "PBEsol": -12.2}, "η_in_HSE06": 0.48}, {"nucleus": "¹⁷O", "count": 1, "place_Å": "-1.28 -1.46 -0.56", "from_the_nearest_atom_with_the_most_spin_Å": 2.63, "neighbours": "1 Si at 1.61 Å and 1 Zr at 1.92 Å", "spin_on_each_atom": {"HSE06": 0.019, "DD-PBE0": 0.015, "r²SCAN": 0.026, "PBEsol": 0.033}, "spin_in_its_sphere_in_HSE06": {"s": 0.001, "p": 0.017}, "isotropic_a_MHz": {"HSE06": -3.1, "DD-PBE0": -3.42, "r²SCAN": -4.67, "PBEsol": -2.61}, "core's_part_of_a_in_HSE06_MHz": 2.88, "axial_b_MHz": {"HSE06": -3.8, "DD-PBE0": -3.29, "r²SCAN": -4.82, "PBEsol": -5.56}, "principal_values_in_HSE06_MHz": [-10.7, 0.75, 0.65], "axis_of_b_in_HSE06": "0.95 0.12 0.28", "quadrupole_coupling_eQVzz/h_MHz": {"HSE06": -2.66, "DD-PBE0": -2.75, "r²SCAN": -2.44, "PBEsol": -2.36}, "η_in_HSE06": 0.15}, {"nucleus": "²⁹Si", "count": 1, "place_Å": "1.51 -2.20 2.13", "from_the_nearest_atom_with_the_most_spin_Å": 2.52, "neighbours": "4 O at 1.59 to 1.71 Å", "spin_on_each_atom": {"HSE06": 0.004, "DD-PBE0": 0.003, "r²SCAN": 0.004, "PBEsol": 0.006}, "spin_in_its_sphere_in_HSE06": {"s": -0.001, "d": 0.003}, "isotropic_a_MHz": {"HSE06": 7.76, "DD-PBE0": 7.82, "r²SCAN": 10.2, "PBEsol": 8.21}, "axial_b_MHz": {"HSE06": -1.49, "DD-PBE0": -1.42, "r²SCAN": -1.46, "PBEsol": -1.56}, "principal_values_in_HSE06_MHz": [9.38, 9.12, 4.78], "axis_of_b_in_HSE06": "0.67 -0.48 0.57"}, {"nucleus": "²⁹Si", "count": 1, "place_Å": "-1.04 -2.55 -1.72", "from_the_nearest_atom_with_the_most_spin_Å": 3.61, "neighbours": "4 O at 1.60 to 1.62 Å", "spin_on_each_atom": {"HSE06": 0.0, "DD-PBE0": 0.0, "r²SCAN": 0.0, "PBEsol": 0.001}, "isotropic_a_MHz": {"HSE06": 0.73, "DD-PBE0": 0.7, "r²SCAN": 1.06, "PBEsol": 1.04}, "axial_b_MHz": {"HSE06": -0.3, "DD-PBE0": -0.3, "r²SCAN": -0.3, "PBEsol": -0.29}, "principal_values_in_HSE06_MHz": [1.09, 0.98, 0.14], "axis_of_b_in_HSE06": "0.52 0.54 0.66"}, {"nucleus": "²⁹Si", "count": 1, "place_Å": "1.47 2.20 -1.86", "from_the_nearest_atom_with_the_most_spin_Å": 3.52, "neighbours": "4 O at 1.60 to 1.64 Å", "spin_on_each_atom": {"HSE06": 0.0, "DD-PBE0": 0.0, "r²SCAN": 0.0, "PBEsol": 0.0}, "isotropic_a_MHz": {"HSE06": -0.2, "DD-PBE0": -0.19, "r²SCAN": -0.2, "PBEsol": -0.2}, "axial_b_MHz": {"HSE06": -0.31, "DD-PBE0": -0.32, "r²SCAN": -0.31, "PBEsol": -0.31}, "principal_values_in_HSE06_MHz": [-0.82, 0.12, 0.1], "axis_of_b_in_HSE06": "0.18 0.71 -0.68"}, {"nucleus": "²⁹Si", "count": 1, "place_Å": "2.47 -4.29 0.19", "from_the_nearest_atom_with_the_most_spin_Å": 4.16, "neighbours": "4 O at 1.60 to 1.63 Å", "spin_on_each_atom": {"HSE06": 0.0, "DD-PBE0": 0.0, "r²SCAN": 0.0, "PBEsol": 0.0}, "isotropic_a_MHz": {"HSE06": -0.08, "DD-PBE0": 0.09, "r²SCAN": -0.21, "PBEsol": -0.4}, "axial_b_MHz": {"HSE06": -0.22, "DD-PBE0": -0.21, "r²SCAN": -0.23, "PBEsol": -0.24}, "principal_values_in_HSE06_MHz": [-0.53, 0.15, 0.12], "axis_of_b_in_HSE06": "-0.39 0.91 0.14"}], "agreement_between_methods": {"about": "Each is against HSE06. The overlap is 1 − Σ|s − s′|/Σ(|s| + |s′|) over all atoms, and is 1 where their spins are the same. The counts and the mean are over the shells above that have a principal value of 5 MHz or more in HSE06, and the mean is of the changes' sizes, in the principal value whose axis lies nearest to that of HSE06's largest.", "DD-PBE0": {"overlap_of_the_atoms'_spins": 0.96, "shells_with_the_same_sign_of_a": "4 of 4", "same_strongest_shell": true, "mean_change_in_the_largest_principal_value_percent": 6}, "r²SCAN": {"overlap_of_the_atoms'_spins": 0.98, "shells_with_the_same_sign_of_a": "4 of 4", "same_strongest_shell": true, "mean_change_in_the_largest_principal_value_percent": 20}, "PBEsol": {"overlap_of_the_atoms'_spins": 0.95, "shells_with_the_same_sign_of_a": "4 of 4", "same_strongest_shell": true, "mean_change_in_the_largest_principal_value_percent": 16}}, "host_crystal": {"space_group": "P3_221", "primitive_cell_Å": ["4.9192 0.0000 0.0000", "-2.4596 4.2602 0.0000", "0.0000 0.0000 5.4160"], "supercell_matrix": [[-2, 1, 0], [-2, -3, 0], [2, 1, 2]], "nearest_image_Å": 13}, "run_times": ["a rough start in PBEsol or PBEsol+U, an HSE06 relaxation, and the couplings in HSE06 and then in the three other methods, in VASP (145 atoms): 8,293 s on 16 vCPUs (Intel Xeon)."]}